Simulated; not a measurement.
{"formula": "Ba2CaOs3O12", "space_group": "C2", "property": "relaxed structure and formation energy", "method": {"name": "r²SCAN", "program": "our DFT code", "known_error": "On oxides and halides in our tests, it missed measured formation enthalpies by 0.07 eV per atom and volumes by 1% on average. Its competing phases and elements may have used any of our builds. Put on one zero, their energies agreed within 0.13 meV per atom in nine of ten, but about one magnetic run in fifty ended in another state."}, "notes": ["A learned potential took the relaxation's first steps, and DFT finished it. No distortion of lower symmetry was looked for, except any that an order of spins or orbitals brings, so the crystal may be unstable against one.", "The values with spin–orbit coupling rest on a further run, with no atom moved and the spins started along c. All the others leave it out. In our tests on six compounds, our DFT code and VASP differed by 0.01 eV per atom on average in the coupling's effect on the formation energy.", "The hull is built from a list of measured and predicted phases of these elements, in the same method. Most of those were relaxed by a learned potential and then loosely by DFT, which in a few left the potential's cell as it was.", "In our tests the cohesive energies of 22 transition metals missed by 0.4 eV per atom on average, and a compound carries its elements' errors in proportion.", "A label such as Os1 counts that element's sites, in the structure's order.", "The formation energy is relative to bcc Ba, fcc Ca, hcp Os and O₂ molecules.", "Our list of phases has no other structure of this formula, so none was compared.", "Its gap is called direct or indirect in the zone of the magnetic cell, which is twice as large as the crystal's primitive cell and folds its bands.", "Its band edges weren't searched for again with spin–orbit coupling, so its gap with that may be too wide. Its two gaps alone don't show whether spin–orbit coupling has inverted the bands.", "r²SCAN can choose the wrong magnetic order, or give one to a crystal that really has none."], "caution": "Some of these results are doubtful; see the notes after them.", "structure": {"cell": {"a": 11.748, "b": 7.27, "c": 6.663, "beta": 121.37}, "sites": [["Ba", "4c", 0.111, 0, 0.3742], ["Ca", "2a", 0, 0.4821, 0], ["Os", "2b", 0, 0.5044, 0.5], ["Os", "4c", 0.2459, 0.7524, 0.9973], ["O", "4c", 0.0575, 0.6968, 0.7392], ["O", "4c", 0.0682, 0.3083, 0.7599], ["O", "4c", 0.1486, 0.4736, 0.5078], ["O", "4c", 0.171, 0.9922, 0.9667], ["O", "4c", 0.2022, 0.6674, 0.2036], ["O", "4c", 0.2073, 0.2829, 0.2195]], "relaxed_in": "r²SCAN", "before_relaxation": {"source": "a calculated one from the Alexandria database", "space_group": "R-3m", "cell": {"a": 7.373, "c": 16.577}, "sites": [["Ba", "6c", 0, 0, 0.387], ["Ca", "3a", 0, 0, 0], ["Os", "9d", 0.5, 0, 0.5], ["O", "18h", 0.1322, 0.8678, 0.1544], ["O", "18h", 0.1509, 0.8491, 0.7216]]}}, "values": {"formation_energy_eV_per_atom": -1.885, "energy_above_hull_meV_per_atom": 25, "cohesive_energy_eV_per_atom": 5.47, "band_gap_eV": 0.33, "gap_is_direct": false, "least_direct_gap_eV": 0.38, "density_g_per_cm3": 7.36, "volume_Å3_per_atom": 13.5, "magnetic_order": "antiferromagnetic", "kind_of_order_is_decided_in_this_method": false, "net_moment_μB_per_formula_unit": 0.0, "formation_energy_with_spin_orbit_eV_per_atom": -1.895, "band_gap_with_spin_orbit_eV": 0.24, "dimensions_of_bonding": 3, "is_polar": true, "nearest_neighbours_Å": {"Os–O": 1.73, "Ca–O": 2.44, "Ba–O": 2.51}, "neighbours": {"Ba": "9 O at 2.51 to 3.14 Å [3 more O at 3.53 to 3.63 Å]", "Ca": "10 O at 2.44 to 2.89 Å", "Os1": "6 O (2 at 1.73, 2 at 1.96 and 2 at 2.06 Å, the nearest two 165° apart) [OsO₆ octahedron, uneven bonds, angles 83 to 99°]", "Os2": "6 O at 1.81 to 2.08 Å [OsO₆ octahedron, uneven bonds, angles 81 to 99°]", "O1 and O2": "2 Os at 1.96 to 2.06 Å (127 to 128° apart), 1 Ca at 2.48 to 2.67 Å and 1 Ba at 2.79 to 2.88 Å", "O3": "1 Os at 1.73 Å, 1 Ba at 2.51 Å and 1 Ca at 2.89 Å", "O4": "2 Os at 1.92 and 2.08 Å (131° apart) and 2 Ba at 2.88 and 3.14 Å", "O5 and O6": "1 Os at 1.81 Å, 1 Ca at 2.44 to 2.54 Å and 2 Ba at 2.79 to 3.09 Å"}, "shortest_distances_of_other_pairs_Å": {"Ca–Os": 3.34, "Os–Os": 3.55, "Ba–Ba": 3.76}, "lowest_mixture_of_other_formulas": [{"formula": "Ca2Os2O7", "space_group": "Ima2", "share_of_atoms": 0.306, "formation_energy_eV_per_atom": -2.02, "structure_is_from": "the Materials Project"}, {"formula": "BaOs2O6", "space_group": "P-1", "share_of_atoms": 0.25, "formation_energy_eV_per_atom": -1.703, "structure_is_by_analogy": true}, {"formula": "Ba2OsO6", "space_group": "P-3m1", "share_of_atoms": 0.25, "formation_energy_eV_per_atom": -2.123, "structure_is_from": "our own calculations"}, {"formula": "BaOsO5", "space_group": "R32", "share_of_atoms": 0.194, "formation_energy_eV_per_atom": -1.731, "structure_is_from": "our own calculations"}], "energy_above_that_mixture_meV_per_atom": 25}, "notes_on_the_results": {"notes": ["Its moments are too faint for the states to be ranked, so the kind of order isn't decided.", "The crystal's relaxation began in space group R-3m with 18 atoms in the primitive cell, and didn't keep that symmetry.", "Through its 9 O, Ba shares a face with 1 Ca, edges with 3 Ba, 2 Ca and 4 Os, and corners with 5 Os. Through its 10 O, Ca shares faces with 2 Ba and 2 Os, and edges with 4 Ba and 4 Os. Through its 6 O, Os1 shares faces with 2 Ca, and corners with 6 Ba and 4 Os (Os–O–Os 127 to 128°). Through its 6 O, Os2 shares edges with 4 Ba and 2 Ca, and corners with 2 Ba and 4 Os (Os–O–Os 127 to 131°).", "In r²SCAN, a gap as narrow as this crystal's is often half the real one, or less."]}, "run_times": {"relaxation_and_ground_state": ["The learned potential PET-MAD, first guess at the structure, which DFT may not use (18 atoms): 14 s on 4 vCPUs (AMD EPYC).", "Our DFT code, r²SCAN single point, 8 runs (18 atoms): from 9 s (80 k-points, light settings) to 22 s (50 k-points, spin-polarised) on 4 vCPUs (Intel Xeon), summing to 2.4 min.", "Our DFT code, r²SCAN single point, 16 runs: from 6 s (36 atoms, 49 k-points, spin-polarised, light settings) to 2.1 min (36 atoms, 216 k-points, spin-polarised) on 16 vCPUs, summing to 9.6 min.", "Our DFT code, r²SCAN relaxation, 9 runs: from 11 s (18 atoms, 175 k-points, spin-polarised, 7 steps) to 5.3 min (36 atoms, 90 k-points, spin-polarised, 20 steps) on 16 vCPUs, summing to 18 min.", "Our DFT code, r²SCAN single point with band energies, 4 runs (36 atoms, spin-polarised): from 16 s (24 k-points, bands at 15 k-points) to 5.9 min (216 k-points, bands at 115 k-points) on 16 vCPUs, summing to 12 min.", "Our DFT code, r²SCAN+SOC single point with band energies (36 atoms, 24 k-points, bands at 15 k-points): 48 s on 16 vCPUs (AMD EPYC).", "Together these used 11 vCPU-hours."]}}